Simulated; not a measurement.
{"formula": "ScFe6Sn6", "space_group": "P6/mmm", "property": "magnetic moments under pressure", "method": {"name": "r²SCAN, from cells of slightly less and more volume with the shape and atoms relaxed, at 0 K", "program": "dft", "known_error": "In our tests of r²SCAN on three strongly magnetic metals, the net moment's fall with pressure was within 12% of the measured one in two of them, but three times too small in YFe₂, and in 29 crystals whose d ln m/d ln V was 1 or more, another meta-GGA found no magnetic order in half, and typically differed by a factor of two in the rest."}, "notes": ["The values leave out spin–orbit coupling.", "The remaining notes are on the crystal's structure and ground state.", "r²SCAN puts the magnetic metals Cr, Fe and Co too low in energy beside many of their compounds, so one that has been made can seem unstable, most of all where that element is among its competing phases. r²SCAN puts grey tin, the reference for Sn, about 0.1 eV per atom too far below white tin, the metal (against the real difference in Mehl et al., arXiv:2010.07168). So a metal's formation energy can be about 0.1 eV too high for each Sn atom, as our fit to measured intermetallics also finds, with a wide scatter. That changes its energy above the hull only where elemental Sn is a competing phase.", "r²SCAN can give a metal moments that are too large, or that the real one lacks, and can choose the wrong order."], "structure": {"cell": {"a": 5.367, "c": 8.91}, "sites": [["Sc", "1a", 0, 0, 0], ["Fe", "6i", 0.5, 0, 0.2467], ["Sn", "2c", "1/3", "2/3", 0], ["Sn", "2d", "1/3", "2/3", 0.5], ["Sn", "2e", 0, 0, 0.3311]], "relaxed_in": "r²SCAN", "starting_structure": "a calculated one from the Materials Project"}, "values": {"log_moment_slope_with_log_volume": 0.75, "hydrostatic_bulk_modulus_GPa": 106}, "ground_state": {"method": "r²SCAN", "program": "dft", "energy_above_hull_meV_per_atom": 51, "magnetic_order": "antiferromagnetic"}, "notes_on_the_results": {"notes": ["With 2% less and more volume (steps of 0.02 in ln V), and the shape and atoms relaxed, in the same magnetic order, the pressure changes by +2.22 and −2.01 GPa, which is a bulk modulus of 106 GPa. Each 1% of volume changes a by 0.35% and c by 0.30%.", "The integral of the spin density's size, which is 1.38 μB per atom, changes by −1.52% when squeezed and by +1.49% when stretched, so d ln m/d ln V is 0.75."]}, "run_times": {"this_property": ["r²SCAN relaxation in a fixed cell, 5 runs (13 atoms, 486 k-points, spin-polarised): from 32 s (1 step) to 58 s (3 steps) on 16 vCPUs (AMD EPYC), summing to 3.8 min."]}}